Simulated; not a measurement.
{"material": "amorphous Si₉₂Ge₈ oxide", "nominal_atomic_percent": {"Ge": 2.67, "O": 66.67, "Si": 30.67}, "how_its_cells_were_made": "The learned potential PET-MAD-S 1.6 cooled 6 melts of about 100 atoms (starting temperature 4200 to 4500 K) at 93 to 99 K/ps, with its pressure corrected to DFT's, to 45% of their starting temperature, and then to 300 K in a few ps. VASP, in r²SCAN+rVV10 without spin, then relaxed each glass's atoms and volume at 0 K. Springs kept the hot anions from pairing. So fast a quench leaves more disorder than a real glass has, and the composition may really crystallise or unmix.", "cell": "Number 2 of 6. One cell's values scatter about the glass's.", "atoms_in_the_cell": {"Ge": 2, "O": 66, "Si": 31}, "structure": {"method": "A learned potential's quench, last relaxed in r²SCAN+rVV10 by our DFT code.", "cubic_cell_side_angstrom": 11.351, "positions_angstrom": {"Ge": [[3.87, 11.03, 7.25], [1.34, 9.83, 0.68]], "O": [[8.41, 3.86, 0.87], [1.72, 8.42, 11.09], [1.1, 7.86, 8.2], [6.13, 1.38, 9.9], [7.03, 3.12, 5.17], [3.17, 1.21, 6.88], [6.46, 5.64, 1.17], [4.47, 5.92, 5.81], [4.14, 10.83, 3.61], [3.75, 1.9, 10.99], [8.65, 1.87, 3.42], [0.65, 6.0, 10.53], [8.47, 1.04, 5.98], [5.0, 10.51, 6.05], [1.63, 6.48, 1.54], [3.75, 7.95, 7.42], [5.94, 3.18, 0.46], [0.39, 5.38, 7.48], [6.67, 4.22, 7.57], [10.09, 4.2, 9.73], [10.26, 11.18, 3.29], [1.95, 3.52, 6.7], [4.79, 10.84, 8.7], [5.94, 6.17, 3.72], [2.95, 3.74, 1.44], [1.61, 4.42, 3.37], [7.49, 7.8, 2.41], [0.36, 9.3, 2.02], [6.55, 10.23, 10.54], [3.15, 5.54, 8.11], [0.39, 10.99, 11.14], [9.73, 5.96, 0.35], [5.48, 9.31, 1.51], [4.8, 4.34, 9.6], [5.64, 6.4, 8.24], [4.54, 3.32, 6.25], [1.54, 11.08, 3.55], [3.19, 6.26, 10.67], [2.4, 10.11, 7.46], [6.32, 1.7, 7.21], [10.68, 7.39, 6.32], [7.59, 10.39, 1.75], [10.64, 4.46, 2.41], [6.37, 0.75, 4.33], [7.53, 11.16, 8.3], [11.14, 9.2, 4.54], [2.71, 2.46, 4.52], [3.24, 1.59, 2.4], [2.78, 10.6, 1.3], [0.59, 6.72, 3.96], [11.28, 2.22, 3.4], [8.64, 2.23, 8.42], [5.59, 0.62, 0.96], [10.16, 1.37, 1.17], [10.12, 6.75, 8.99], [10.65, 1.65, 9.93], [4.32, 4.14, 3.59], [6.37, 9.51, 4.07], [1.82, 8.12, 5.74], [10.95, 2.9, 7.58], [8.45, 5.56, 2.82], [7.2, 4.93, 10.09], [11.13, 4.12, 5.22], [1.18, 2.1, 0.38], [3.25, 6.48, 3.59], [2.31, 3.86, 10.17]], "Si": [[6.98, 4.38, 0.28], [11.21, 6.87, 7.78], [1.8, 6.82, 11.31], [6.77, 9.2, 2.55], [10.05, 1.34, 2.79], [2.93, 0.04, 2.73], [3.31, 5.0, 9.63], [7.85, 1.18, 7.49], [0.42, 3.97, 6.72], [6.1, 3.14, 6.51], [0.08, 3.8, 3.66], [4.5, 5.63, 4.2], [3.1, 2.6, 6.06], [6.24, 11.22, 9.3], [4.27, 6.44, 7.34], [7.66, 1.67, 4.69], [6.12, 4.98, 8.89], [0.35, 7.83, 5.13], [2.56, 2.89, 0.12], [7.03, 6.27, 2.55], [2.25, 8.52, 7.25], [10.43, 5.71, 10.24], [0.18, 10.21, 3.36], [6.28, 10.53, 0.75], [10.08, 2.78, 8.94], [11.27, 1.18, 11.34], [3.13, 3.13, 3.02], [1.79, 6.09, 3.07], [5.33, 1.81, 11.25], [9.35, 4.97, 1.61], [5.46, 10.77, 4.53]]}}, "density": {"method": "The volume that VASP's r²SCAN+rVV10 gave after the learned potential's quench.", "known_error": "It was 4% from the measured density (root mean square) in 45 oxide glasses and dense films.", "g_per_cm3": 2.35}, "thermal_conductivity": {"method": "Calculated by the harmonic theory of Allen and Feldman, in r²SCAN+rVV10 without spin, by our plane-wave PAW DFT code. That relaxed the cell's atoms again at its volume, to 0.003 eV/Å, and found its force constants by perturbation theory, at 500 eV and Γ. They were interpolated to 4×4×4 wavevectors, with the long-ranged forces of the Born charges. A mode's diffusivity sums its couplings to the others by the heat flux, and we gave that sum's delta function a Gaussian's standard deviation of 1.5 meV, which is four spacings of the lower half of the modes. The modes have Bose–Einstein statistics, and the structure is frozen at every temperature. Anharmonicity, the long free paths of sound waves, any electrons' heat and a film's interfaces are left out.", "known_error": "It usually reads low, and it failed its check on films. For about 55 bulk oxide glasses at room temperature, it gave a median 0.8 of the measured value, and 0.65 to 1.1 for eight in ten. About a quarter of those were measured as diffusivities, which we multiplied by our own heat capacities. For 19 oxide and nitride films the median was 0.8 too, but that range was 0.5 to 1.6, and it predicted the changes between one laboratory's films no better than assuming none. In–Zn and In–Ga–Zn oxides read 0.45 to 0.75, and no oxide of Hf or Zr could be checked. Other temperatures are nearly unchecked, and the cold values can be much lower still, as Si₃N₄'s was at 100 K.", "at_300_k_w_per_m_k": 0.82, "along_x_y_and_z_at_300_k_w_per_m_k": [0.701, 0.755, 1.01], "by_temperature_w_per_m_k": {"100 K": 0.408, "150 K": 0.568, "200 K": 0.678, "250 K": 0.759, "300 K": 0.82, "400 K": 0.906, "500 K": 0.961, "600 K": 0.998}}, "dielectric_response": {"method": "Perturbation theory in r²SCAN+rVV10 by our DFT code, on a shifted 2×2×2 mesh, with the ions' part from the harmonic modes at Γ. One soft mode can dominate that part in a cell.", "known_error": "These weren't themselves checked against measurements. In 356 oxide cells both constants were a median 2% above those of a method in VASP, whose static constant erred by about 25% against measured oxides. That one was 1.6 to 1.8 times too high for five of nine films with much La or Zr, and only 0.4 to 0.6 of the four highest measured constants, those of Nb₂O₅, SrTa₂O₆, LaLuO₃ and a bismuth borate.", "electronic_dielectric_constant": 2.18, "static_dielectric_constant": 3.94, "mean_born_charges_e": {"Ge": 3.21, "O": -1.59, "Si": 3.18}}, "run_times": ["r²SCAN+rVV10 relaxation, perturbation theory with a field and Allen–Feldman sums in our DFT code (99 atoms): 406 s on 16 vCPUs (AMD EPYC)."]}